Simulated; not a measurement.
{"property": "hyperfine couplings of a paramagnetic defect, as ESR and ENDOR would see them", "host": "diamond", "formula": "C", "defect": "Al on a site of C next to an interstitial C", "symbol": "Al_C–C_i", "charge": 0, "spin_S": "1/2", "method": "Every coupling is calculated by DFT, and not measured, in the plane-wave PAW program VASP 6.6.1 (a patched build), with the tensors as in Szász, Hornos, Marsman and Gali (Phys. Rev. B 88, 075202). Each is under its method's name: the screened hybrid HSE06; DD-PBE0, an unscreened hybrid with a share of 1/ε∞ = 0.173 of exact exchange (with ε∞ from r²SCAN in our DFT code); the meta-GGA r²SCAN; or the GGA PBEsol. With less exact exchange a trapped carrier tends to spread further. The cell has 216 sites, on r²SCAN's lattice from our DFT code, with the Γ point alone, a cutoff of 400 eV and the PAW files Al_GW and C. The starting structure and the spin came from an earlier search over sites, shapes and spins, in r²SCAN and HSE06 in our DFT code. HSE06 relaxed it at that spin, aiming at forces under 0.05 eV/Å. Each method was then made self-consistent at that one structure and spin, from HSE06's orbitals. The contact term includes VASP's perturbative term for the core's polarisation at C, which VASP finds with a GGA's potential in every method. It leaves out the frozen core's polarisation at Al. The calculation is scalar-relativistic, with no spin–orbit coupling, and so has no g shift and no orbital term. It has no vibrations either. Nuclear spins, moments and abundances are from EasySpin's table, after Stone (IAEA INDC(NDS)-0658 and 0650).", "lab_check": "For nuclei other than transition-metal guests' own, the method passed its check against 73 measured couplings of 45 centres: HSE06's median error in a coupling's size was 7%, with 65 within 30%. DD-PBE0's was 7%, r²SCAN's 10% and PBEsol's 19%. HSE06's median error in 16 measured quadrupole couplings' sizes was 8%, and 58 of 71 centres had the point group of their source's model. Signs weren't checked, and many of the measured values were read from abstracts or from others' tables. Another 8 measured centres have no finished calculation.", "known_error": "In tests in HSE06 on a few centres, the largest coupling of the atom with the most spin changed by up to 7% in a cell twice as large (5 centres, in SiC, AlN, Si₃N₄ and HfO₂), by up to 3% with a higher cutoff and finer grids (9 centres), and by under 1% when relaxed further (10). In the first two of those tests, weaker couplings changed by up to 11% and 6%. All of those were at the Γ point. For five more centres in smaller cells of InGaZnO₄, In₂O₃ and ZnO, three of them at a mean-value point, the higher cutoff and finer grids changed none by over 4%. In narrower gaps the spin reaches further, and the errors are larger: for Se⁺ in Si, in PBEsol, 512 sites on a mesh changed the nearest Si's coupling by about 20%, and a weaker one by over a factor of two. Each PAW file was tested on a few small radicals or free ions, against all-electron X2C in PySCF in the same functional, with the coupling's operator by our own code. Each isotope below has VASP's error in a for the worst test with s-like spin, and for the worst with pure p or d spin, whose a comes from polarisation alone, where there was such a test. Those errors are percentages of the all-electron HSE06 value, and a positive one lies on the side away from zero. With p or d spin, much of r²SCAN's and PBEsol's difference from HSE06 in a is this error in the core's treatment, so b and the atoms' spins compare the functionals more fairly. The field gradients weren't tested in that way. Quadrupole couplings of B, Zn, Ga, Ge and In may be somewhat off. Searching 61 defects again, with three times the random moves, found a lower state at 7 of their 183 stable charges (4%).", "definitions": "Couplings are for H = S·A·I, with the state's whole spin S, and include the sign of the isotope's magnetic moment. The isotropic part a is the contact term. The axial part b is half of the dipolar principal value of largest size, so an axial tensor has a + 2b along its axis and a − b across it. At g = 2, 28.0 MHz splits a line by 1 mT. Vzz is the electric field gradient's principal value of largest size, and η is |Vxx − Vyy|/|Vzz|. In the methods other than HSE06, b and Vzz are from the principal values whose axes lie nearest to HSE06's. An atom's spin is the net spin, in electrons, of all the space that is nearer to it than to any other atom, so a vacancy's is shared among its neighbours. The parts by angular momentum are those within its PAW sphere, which misses much of a diffuse orbital and can take in some of a neighbour's. Places are in Å from the defect's middle. They and the axes are in the Cartesian frame of the primitive cell below. A small v is a vacancy.", "notes": ["The quadrupole coupling of Al may be somewhat too small, through its PAW file."], "structure_in_HSE06": {"in_words": "One Al lies on a 4-fold site of C, with 5 C at 1.79 to 2.24 Å. One C lies 0.80 Å from a 4-fold site of C, with 4 C at 1.33 to 1.48 Å. Those two atoms are 3.11 Å apart. Of the host's other atoms, these have drawn apart: C–C from 1.54 to 2.16 Å and C–C from 1.54 to 2.20 Å.", "atoms_as_element_x_y_z_spin": ["C 0.73 0.32 0.17 0.01", "Al -1.60 -0.61 -1.66 0.00", "C 0.87 0.29 1.49 0.67", "C 0.05 -0.88 -0.18 0.03", "C -0.49 0.53 -0.59 0.00", "C 1.89 1.17 -0.20 0.04", "C -0.67 -1.67 -2.76 0.00", "C -2.70 -1.64 -0.71 0.00", "C -2.67 0.38 -2.72 0.00"]}, "spin_on_all_atoms_by_element": {"HSE06": {"Al": 0.0, "C": 1.0}, "DD-PBE0": {"Al": 0.0, "C": 1.0}, "r²SCAN": {"Al": 0.0, "C": 1.0}, "PBEsol": {"Al": 0.0, "C": 1.0}}, "isotopes": {"¹³C": {"I": "1/2", "γ/2π_MHz/T": 10.708, "natural_abundance_percent": 1.07, "tests_on_radicals": {"with s-like spin": {"all_electron_a_in_HSE06_MHz": 288, "VASP's_error_percent": {"HSE06": 1, "r²SCAN": 9, "PBEsol": 5}}, "with pure p spin": {"all_electron_a_in_HSE06_MHz": 83.2, "VASP's_error_percent": {"HSE06": 5, "r²SCAN": 40, "PBEsol": 19}}, "VASP's_error_in_b_in_HSE06_percent": 3}}, "²⁷Al": {"I": "5/2", "γ/2π_MHz/T": 11.103, "Q_barn": 0.1466, "natural_abundance_percent": 100.0, "tests_on_radicals": {"with s-like spin": {"all_electron_a_in_HSE06_MHz": 640, "VASP's_error_percent": {"HSE06": -1, "r²SCAN": -5, "PBEsol": 0}}, "with pure p spin": {"all_electron_a_in_HSE06_MHz": -118, "VASP's_error_percent": {"HSE06": 4, "r²SCAN": 11, "PBEsol": -4}}, "VASP's_error_in_b_in_HSE06_percent": 0}}}, "about_the_shells": "No symmetry was imposed on the runs. The approximate point group has those of the crystal's operations that keep the nearby atoms within 0.07 Å (0.2 Å in a flexible network, if its bonds match), and the main spins and their couplings within 15%, in HSE06 or on a mesh if one was run. Spins and tensors are averaged over it, since the supercell and its k-point often have less symmetry than the defect. Where they split like nuclei by more than that, the group found is too low. A shell is the nuclei of one element that lie about as far from the defect's middle and whose principal values match within about 5% of the largest, by symmetry or by chance. Its values are their mean, and its place, neighbours and axis are those of one of them. Only the defect's own atoms, those with the most spin and the most strongly coupled are given, and none that lies nearly as close to the defect's image in the next cell. The values are for one frozen structure, whose spin can be gathered on fewer atoms than ESR finds. A real centre that hops or tunnels between like distortions shows their average, and one on another of the host's sites may differ.", "approximate_point_group": "C1", "shells": [{"nucleus": "¹³C", "count": 1, "role": "the defect's own and the one with the most spin in HSE06", "place_Å": "0.87 0.29 1.49", "neighbours": "3 C at 1.33 to 1.44 Å", "spin_on_each_atom": {"HSE06": 0.667, "DD-PBE0": 0.656, "r²SCAN": 0.672, "PBEsol": 0.607}, "spin_in_its_sphere_in_HSE06": {"s": 0.027, "p": 0.433}, "isotropic_a_MHz": {"HSE06": 90.2, "DD-PBE0": 80.6, "r²SCAN": 139, "PBEsol": 54.1}, "core's_part_of_a_in_HSE06_MHz": -95.9, "axial_b_MHz": {"HSE06": 80.4, "DD-PBE0": 79.6, "r²SCAN": 83.1, "PBEsol": 73.8}, "principal_values_in_HSE06_MHz": [251, 10.7, 8.99], "axis_of_b_in_HSE06": "0.70 0.71 -0.11"}, {"nucleus": "¹³C", "count": 1, "role": "the defect's own", "place_Å": "0.73 0.32 0.17", "from_the_nearest_atom_with_the_most_spin_Å": 1.33, "neighbours": "4 C at 1.33 to 1.48 Å", "spin_on_each_atom": {"HSE06": 0.006, "DD-PBE0": 0.008, "r²SCAN": 0.003, "PBEsol": 0.013}, "spin_in_its_sphere_in_HSE06": {"s": -0.003, "p": -0.009}, "isotropic_a_MHz": {"HSE06": -23.7, "DD-PBE0": -21.7, "r²SCAN": -21.2, "PBEsol": -17.3}, "core's_part_of_a_in_HSE06_MHz": 1.48, "axial_b_MHz": {"HSE06": -3.05, "DD-PBE0": -2.99, "r²SCAN": -3.0, "PBEsol": -2.84}, "principal_values_in_HSE06_MHz": [-29.8, -22.7, -18.5], "axis_of_b_in_HSE06": "0.75 -0.58 -0.31"}, {"nucleus": "²⁷Al", "count": 1, "role": "the defect's own", "place_Å": "-1.60 -0.61 -1.66", "from_the_nearest_atom_with_the_most_spin_Å": 4.11, "neighbours": "5 C at 1.79 to 2.24 Å", "spin_on_each_atom": {"HSE06": 0.004, "DD-PBE0": 0.004, "r²SCAN": 0.004, "PBEsol": 0.004}, "spin_in_its_sphere_in_HSE06": {"p": 0.002, "d": 0.001}, "isotropic_a_MHz": {"HSE06": 1.45, "DD-PBE0": 1.45, "r²SCAN": 1.6, "PBEsol": 1.38}, "axial_b_MHz": {"HSE06": 1.21, "DD-PBE0": 1.23, "r²SCAN": 1.21, "PBEsol": 1.32}, "principal_values_in_HSE06_MHz": [3.87, 0.28, 0.21], "axis_of_b_in_HSE06": "0.74 0.28 0.62", "quadrupole_coupling_eQVzz/h_MHz": {"HSE06": 26.2, "DD-PBE0": 26.2, "r²SCAN": 25.1, "PBEsol": 25.9}, "η_in_HSE06": 0.07}, {"nucleus": "¹³C", "count": 1, "place_Å": "1.89 1.17 -0.20", "from_the_nearest_atom_with_the_most_spin_Å": 2.16, "neighbours": "4 C at 1.48 to 1.60 Å", "spin_on_each_atom": {"HSE06": 0.043, "DD-PBE0": 0.043, "r²SCAN": 0.043, "PBEsol": 0.044}, "spin_in_its_sphere_in_HSE06": {"s": 0.008, "p": 0.024}, "isotropic_a_MHz": {"HSE06": 56.7, "DD-PBE0": 56.2, "r²SCAN": 60.4, "PBEsol": 56.6}, "core's_part_of_a_in_HSE06_MHz": -4.19, "axial_b_MHz": {"HSE06": 5.76, "DD-PBE0": 5.73, "r²SCAN": 5.83, "PBEsol": 5.6}, "principal_values_in_HSE06_MHz": [68.2, 51.8, 50.0], "axis_of_b_in_HSE06": "-0.51 -0.45 0.74"}, {"nucleus": "¹³C", "count": 1, "place_Å": "0.05 -0.88 -0.18", "from_the_nearest_atom_with_the_most_spin_Å": 2.2, "neighbours": "4 C at 1.42 to 1.57 Å and 1 Al at 2.24 Å", "spin_on_each_atom": {"HSE06": 0.034, "DD-PBE0": 0.034, "r²SCAN": 0.035, "PBEsol": 0.033}, "spin_in_its_sphere_in_HSE06": {"s": 0.008, "p": 0.02}, "isotropic_a_MHz": {"HSE06": 56.7, "DD-PBE0": 56.4, "r²SCAN": 59.5, "PBEsol": 57.5}, "core's_part_of_a_in_HSE06_MHz": -3.12, "axial_b_MHz": {"HSE06": 4.69, "DD-PBE0": 4.63, "r²SCAN": 4.84, "PBEsol": 4.39}, "principal_values_in_HSE06_MHz": [66.1, 52.5, 51.5], "axis_of_b_in_HSE06": "0.40 0.51 0.76"}, {"nucleus": "¹³C", "count": 1, "place_Å": "-0.87 0.27 2.81", "from_the_nearest_atom_with_the_most_spin_Å": 2.18, "neighbours": "4 C at 1.50 to 1.56 Å", "spin_on_each_atom": {"HSE06": 0.035, "DD-PBE0": 0.035, "r²SCAN": 0.035, "PBEsol": 0.035}, "spin_in_its_sphere_in_HSE06": {"s": 0.006, "p": 0.017}, "isotropic_a_MHz": {"HSE06": 46.1, "DD-PBE0": 45.3, "r²SCAN": 48.8, "PBEsol": 43.3}, "core's_part_of_a_in_HSE06_MHz": -2.77, "axial_b_MHz": {"HSE06": 4.14, "DD-PBE0": 4.12, "r²SCAN": 4.19, "PBEsol": 4.01}, "principal_values_in_HSE06_MHz": [54.4, 42.2, 41.7], "axis_of_b_in_HSE06": "-0.61 -0.45 0.65"}, {"nucleus": "¹³C", "count": 1, "place_Å": "0.97 -1.57 2.78", "from_the_nearest_atom_with_the_most_spin_Å": 2.26, "neighbours": "4 C at 1.52 to 1.56 Å", "spin_on_each_atom": {"HSE06": 0.034, "DD-PBE0": 0.034, "r²SCAN": 0.035, "PBEsol": 0.034}, "spin_in_its_sphere_in_HSE06": {"s": 0.006, "p": 0.018}, "isotropic_a_MHz": {"HSE06": 40.2, "DD-PBE0": 39.4, "r²SCAN": 42.8, "PBEsol": 37.3}, "core's_part_of_a_in_HSE06_MHz": -2.96, "axial_b_MHz": {"HSE06": 3.94, "DD-PBE0": 3.92, "r²SCAN": 4.01, "PBEsol": 3.82}, "principal_values_in_HSE06_MHz": [48.0, 36.6, 35.8], "axis_of_b_in_HSE06": "0.47 0.65 -0.60"}, {"nucleus": "¹³C", "count": 1, "place_Å": "0.95 2.09 2.81", "from_the_nearest_atom_with_the_most_spin_Å": 2.24, "neighbours": "4 C at 1.49 to 1.55 Å", "spin_on_each_atom": {"HSE06": 0.03, "DD-PBE0": 0.03, "r²SCAN": 0.031, "PBEsol": 0.031}, "spin_in_its_sphere_in_HSE06": {"s": 0.005, "p": 0.017}, "isotropic_a_MHz": {"HSE06": 33.9, "DD-PBE0": 33.2, "r²SCAN": 36.4, "PBEsol": 31.2}, "core's_part_of_a_in_HSE06_MHz": -3.08, "axial_b_MHz": {"HSE06": 3.92, "DD-PBE0": 3.91, "r²SCAN": 4.04, "PBEsol": 3.84}, "principal_values_in_HSE06_MHz": [41.8, 30.3, 29.7], "axis_of_b_in_HSE06": "0.48 0.61 0.63"}], "agreement_between_methods": {"about": "Each is against HSE06. The overlap is 1 − Σ|s − s′|/Σ(|s| + |s′|) over all atoms, and is 1 where their spins are the same. The counts and the mean are over the shells above that have a principal value of 5 MHz or more in HSE06, and the mean is of the changes' sizes, in the principal value whose axis lies nearest to that of HSE06's largest.", "DD-PBE0": {"overlap_of_the_atoms'_spins": 0.99, "shells_with_the_same_sign_of_a": "7 of 7", "same_strongest_shell": true, "mean_change_in_the_largest_principal_value_percent": 3}, "r²SCAN": {"overlap_of_the_atoms'_spins": 0.98, "shells_with_the_same_sign_of_a": "7 of 7", "same_strongest_shell": true, "mean_change_in_the_largest_principal_value_percent": 8}, "PBEsol": {"overlap_of_the_atoms'_spins": 0.94, "shells_with_the_same_sign_of_a": "7 of 7", "same_strongest_shell": true, "mean_change_in_the_largest_principal_value_percent": 9}}, "host_crystal": {"space_group": "Fd-3m", "primitive_cell_Å": ["0.0000 1.7799 -1.7799", "-1.7799 -1.7799 0.0000", "0.0000 1.7799 1.7799"], "supercell_matrix": [[-3, 0, 3], [-3, 0, -3], [-3, -6, -3]], "nearest_image_Å": 10.7}, "run_times": ["a rough start in PBEsol or PBEsol+U, an HSE06 relaxation, and the couplings in HSE06 and then in the three other methods, in VASP (217 atoms): 2,720 s on 16 vCPUs (AMD EPYC)."]}